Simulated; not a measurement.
{"formula": "C7H5Cl2N3", "space_group": "P-1", "property": "relaxed structure and formation energy", "method": {"name": "r²SCAN+rVV10", "program": "dft", "known_error": "On molecular and organic crystals with hydrogen in our tests, none with a Hubbard U, it put 14 formation energies 0.1 eV per atom below their measured enthalpies, and made volumes 5% too small, on average. Its competing phases and elements may have used any of our builds. Put on one zero, their energies agreed within 0.13 meV per atom in nine of ten, but about one magnetic run in fifty ended in another state."}, "notes": ["The hull is built from a list of measured and predicted phases of these elements, in the same method. Most of those were relaxed by a learned potential and then loosely by DFT, which in a few left the potential's cell as it was.", "The formation energy leaves out zero-point energy, which matters with so much hydrogen, and in our tests those of compounds rich in N–H bonds lay 0.06 to 0.19 eV per atom below their measured enthalpies.", "The cohesive energy is relative to free atoms, and not to free molecules.", "An organic compound can lie far above the hull and still keep, since its bonds change only over high barriers.", "The groups are judged by their atoms' distances, and leave out bonds to metals.", "A label such as C1 counts that element's sites, in the structure's order.", "The formation energy is relative to graphite, H₂ molecules, N₂ molecules and Cl₂ molecules.", "Our list of phases has no other structure of this formula, so none was compared.", "In a crystal of molecules, the gap in r²SCAN+rVV10 was typically 35 to 45% narrower than by G₀W₀ in our tests."], "structure": {"cell": {"a": 3.969, "b": 9.355, "c": 10.831, "alpha": 92.48, "beta": 99.25, "gamma": 96.6}, "sites": [["C", "2i", 0.0186, 0.2692, 0.0183], ["C", "2i", 0.1169, 0.3539, 0.2273], ["C", "2i", 0.1865, 0.3759, 0.1073], ["C", "2i", 0.2164, 0.1878, 0.5701], ["C", "2i", 0.2398, 0.8502, 0.8379], ["C", "2i", 0.3604, 0.0973, 0.6256], ["C", "2i", 0.4609, 0.0131, 0.3101], ["H", "2i", 0.082, 0.2644, 0.5185], ["H", "2i", 0.1845, 0.9809, 0.3014], ["H", "2i", 0.3586, 0.4663, 0.0868], ["H", "2i", 0.4316, 0.968, 0.112], ["H", "2i", 0.5205, 0.1145, 0.3673], ["N", "2i", 0.0871, 0.7549, 0.7427], ["N", "2i", 0.1919, 0.8419, 0.9588], ["N", "2i", 0.4567, 0.9619, 0.8137], ["Cl", "2i", 0.0894, 0.2789, 0.8652], ["Cl", "2i", 0.3145, 0.4781, 0.3475]], "relaxed_in": "r²SCAN+rVV10", "before_relaxation": {"source": "a measured one from the Crystallography Open Database", "space_group": "P-1", "cell": {"a": 4.096, "b": 9.387, "c": 10.901, "alpha": 92.24, "beta": 98.99, "gamma": 97.47}, "sites": [["C", "2i", 0.0221, 0.2701, 0.0219], ["C", "2i", 0.1084, 0.3533, 0.2288], ["C", "2i", 0.1868, 0.3754, 0.1111], ["C", "2i", 0.2291, 0.1825, 0.5738], ["C", "2i", 0.245, 0.8491, 0.8381], ["C", "2i", 0.3706, 0.096, 0.6283], ["C", "2i", 0.4507, 0.0128, 0.3069], ["H", "2i", 0.105, 0.248, 0.53], ["H", "2i", 0.212, 0.982, 0.2999], ["H", "2i", 0.346, 0.4521, 0.0946], ["H", "2i", 0.456, 0.98, 0.1202], ["H", "2i", 0.498, 0.1041, 0.3555], ["N", "2i", 0.0984, 0.755, 0.7421], ["N", "2i", 0.1905, 0.8406, 0.9578], ["N", "2i", 0.4628, 0.9608, 0.8157], ["Cl", "2i", 0.0998, 0.2809, 0.8706], ["Cl", "2i", 0.2953, 0.4768, 0.3493]]}}, "values": {"formation_energy_eV_per_atom": 0.054, "energy_above_hull_meV_per_atom": 388, "cohesive_energy_eV_per_atom": 4.81, "band_gap_eV": 3.23, "gap_is_direct": false, "least_direct_gap_eV": 3.47, "density_g_per_cm3": 1.71, "volume_Å3_per_atom": 11.57, "magnetic_order": "none", "covalent_groups_of_non_metals_per_formula_unit": {"C7H5Cl2N3": 1}, "dimensions_of_bonding": 0, "is_polar": false, "nearest_neighbours_Å": {"H–N": 1.02, "C–H": 1.07, "C–C": 1.2, "C–N": 1.31, "C–Cl": 1.73}, "neighbours": {"C1 and C2": "1 N at 1.31 Å, 1 C at 1.39 Å (N–C–C 125°) and 1 Cl at 1.73 Å", "C3": "1 H at 1.08 Å and 2 C at 1.39 Å (C–C–C 113°)", "C4": "1 H at 1.07 Å and 1 C at 1.20 Å", "C5": "3 N (1 at 1.34, 1 at 1.35 and 1 at 1.36 Å)", "C6": "2 C at 1.20 and 1.46 Å (178° apart)", "C7": "2 H at 1.09 Å (107° apart), 1 N at 1.45 Å and 1 C at 1.46 Å (N–C–C 114°)", "H1, H2, H3 and H5": "1 C at 1.07 to 1.09 Å", "H4": "1 N at 1.02 Å, facing 1 N at 2.03 Å (N–H···N 176°)", "N1 and N2": "2 C at 1.31 to 1.36 Å (116° apart)", "N3": "1 H at 1.02 Å and 2 C at 1.34 and 1.45 Å (C–N–C 124°)", "Cl1 and Cl2": "1 C at 1.73 Å"}, "lowest_mixture_of_other_formulas": [{"formula": "NH4Cl", "space_group": "P-43m", "share_of_atoms": 0.441, "formation_energy_eV_per_atom": -0.706, "structure_is_from": "the Materials Project"}, {"formula": "C", "share_of_atoms": 0.397}, {"formula": "N2", "space_group": "P4_2/mnm", "share_of_atoms": 0.103, "formation_energy_eV_per_atom": -0.047, "structure_is_from": "the Materials Project"}, {"formula": "C2Cl6", "space_group": "Pnma", "share_of_atoms": 0.059, "formation_energy_eV_per_atom": -0.301, "structure_is_from": "the Materials Project"}], "energy_above_that_mixture_meV_per_atom": 388}, "measured": ["Measured at 100 K: a = 4.096 Å, b = 9.387 Å, c = 10.901 Å, α = 92.24°, β = 98.99° and γ = 97.47° (Shannon et al., Journal of the American Chemical Society, 2014; COD 4121486). The relaxed volume is 4.0% smaller. In the measured cell, the relaxed fractional coordinates put every atom but H within 0.09 Å of its measured place, and every H within 0.23 Å. A measured place of H is often rough, above all where it was found with X-rays, which hardly see H and put it too near the atom that it is bonded to.", "Measured: volume 12.05 Å³/atom (100 K, diffraction)."], "notes_on_the_results": {"notes": ["DFT reaches this structure both by itself and after a learned potential has taken the relaxation's first steps. No distortion of lower symmetry was looked for, except any that an order of spins or orbitals brings, so the crystal may be unstable against one.", "The strongest bonds, judged by their lengths, form separate C₇H₅N₃Cl₂ groups, and the shortest contact between those is H–N at 2.03 Å. Between atoms other than H it is N–N at 3.05 Å.", "No moments survive from a start with parallel spins.", "The band gap is indirect, from the zone-boundary point k = (0.5, −0.5, 0) to the zone-boundary point k = (0, 0.5, −0.5). The least direct gap lies at a point near k = (0.48, −0.25, 0.24). Here k is in the reciprocal axes of the conventional cell."]}, "run_times": {"relaxation_and_ground_state": ["The learned potential PET-MAD, first guess at the structure, which DFT may not use (34 atoms): 19 s on 4 vCPUs (Intel Xeon).", "r²SCAN+rVV10 single point, 2 runs (34 atoms, 24 k-points, spin-polarised): 10 to 15 s each on 16 vCPUs (AMD EPYC).", "r²SCAN+rVV10 relaxation, 4 runs (34 atoms): from 9 s (24 k-points, 2 steps) to 17 s (24 k-points, 13 steps) on 16 vCPUs (AMD EPYC), summing to 54 s.", "r²SCAN+rVV10 single point with band energies, 2 runs (34 atoms, 24 k-points): 7 s (bands at 59 k-points) and 15 s (bands at 131 k-points) on 16 vCPUs (AMD EPYC).", "Together these used 28 vCPU-minutes."]}}